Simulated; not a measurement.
{"fragment": "MoCl4", "formula": "MoCl4", "covered_by": "I*, 7 in the cell, or 5.6 a nm²", "face": "tetragonal MoSi₂(112)", "about": "Part of a network of reactions for the thermal atomic layer deposition of MoSi2 on itself. The slab was cut from the crystal at rev-vdW-DF2's lattice (a = 3.215, c = 7.867 Å), and is 8.3 Å thick, with its lowest 57% of atoms held and Si outermost. In rev-vdW-DF2 it had the lowest surface energy of 19 endings of 9 low-index faces that aren't polar, each in its smallest cell, at chemical potentials midway between those of the film's equilibria with its two neighbouring solids. In rev-vdW-DF2's tests of this slab with Cl, CO and an adatom, a finer k-mesh than the energies' moved an energy of adsorption by up to 0.02 eV (1.8%), a wider cell (where the site was the same) by 0.03 eV (2.3%), and more held layers by 0.09 eV (7.4%), where the percentages are of those energies' mean size. Its outer atoms shift off their symmetric places, in patterns that lie within 0.02 eV a cell of one another. The film is taken to be this form of the crystal, though it may grow in another, or be amorphous.", "method": "Plane-wave PAW DFT in our DFT code. rev-vdW-DF2 made the structures and vibrations, from starts that learned potentials proposed, and r²SCAN+rVV10, optB88-vdW and RPBE are single points on those structures. optB88-vdW is close kin to rev-vdW-DF2, so their agreement shows little. RPBE has no dispersion, so it binds large fragments too weakly, to the slab and to each other. A star marks what is adsorbed. Energies are electronic, with no zero-point energy unless they say so. PET-MAD ran with D3 dispersion. The slab is Mo24Si60, with its lowest 48 atoms held, in a cell of 1.24 nm² by 30 Å, with a dipole correction. Its k-mesh is 2×2 shifted for structures and 3×3 for energies, which are extrapolated from a Gaussian smearing of 0.2 eV. Each energy had a search for lower electronic states. rev-vdW-DF2's also tested for a magnet, and the other methods have spin only where it found one. In a bond or a structure the slab's atoms are marked (s) and the layer's (l), and z is from the slab's highest atom under the layer alone. Atoms count as bonded within 1.22 times the sum of their covalent radii plus 0.1 Å, and hollows of different stacking aren't told apart. Wavenumbers are with the slab held still, so by the reduced mass the stretch of a bond to one of its atoms is too low, by up to about half where that atom is much the lighter. The layer is held still too, so the stretch of a heavy atom's bond to one of its light atoms can be several times too low. The layer's copies are spectators, and whatever the equation names is added to them. Every structure has that same count, which stay whole on the slab but are arranged anew, and its energy is taken against the layer alone, as its own search arranged it, which needn't be the lowest way. What is added can squeeze the spectators into the rest of a small cell, which can cost more than on a wide face at this coverage. Only a metal atom that is added, bare or in a complex, may bond to spectators, and not if one of its ligands is their like. Any other bond to one counts as another species, and so as another step. Whether such a layer would form, or last at a process's temperature, isn't tested here.", "the_layer_alone_in_rev-vdW-DF2": {"copies_by_their_bonds": {"I to 1 Si": 6, "I to 1 Mo and 2 Si": 1}, "it_rebuilds_the_face": "It moves atoms of the slab by up to about 1.0 Å."}, "known_errors": ["Against 9 binding energies of H, O and small molecules on Ru, Rh and Ir, derived from measurements, the mean absolute error was 0.33 eV (29% of the mean size) in rev-vdW-DF2, 0.49 (43%) in r²SCAN+rVV10, 0.33 (29%) in optB88-vdW and 0.29 (25%) in RPBE. In rev-vdW-DF2, all of them were too strong. RPBE's error is mostly that of NH₃ and two alkanes, which it binds too weakly or not at all. In rev-vdW-DF2, 7 differences between them of over 0.2 eV (0.61 on average) were 25% off, and 100% had the right sign. So rev-vdW-DF2 missed our pass mark (0.2 eV and 25%, with differences under 50% off and 85% right in sign). Trends between faces are barely tested. No measured case had a halogen, a precursor or a large ligand, or was on Mo or a compound.", "In all 26 whole reactions that were checked against tabulated enthalpies (of metal halides, carbonyls and RuO₄), all four methods put the way from the gaseous precursor to the film too far uphill, by a mean 1.6 to 1.9 eV a molecule (47% to 57% of the mean size). Their spread doesn't show this error, and how it's shared among the steps is unknown.", "That check is of clean faces. Among spectators only two values were checked, water's binding among O on Ru and CO's barrier to burning among O on Rh (with 0.44 of a layer, against the measured 0.5), and the mean absolute error was 0.18 eV (20% of the mean size) in rev-vdW-DF2, 0.33 (37%) in r²SCAN+rVV10, 0.18 (21%) in optB88-vdW and 0.27 (30%) in RPBE. These are too few for a pass.", "A lower arrangement may exist. A fragment that is no step's reactant has seldom had such a start.", "Of 161 random states and tops on covered faces, a search twice as long from another seed found one lower by over 0.1 eV for 29 (18%), by 1.12 eV at most, and only a higher one for 25. It found one for 1 of the 2 that had none.", "In 14 random cases with no spin in the narrower cells, VASP's r²SCAN+rVV10 gave the saddles' heights over their two ends within 0.008 eV of this program's on average (1.0% of their mean size), and 0.04 eV at worst."], "search": "The learned potential PET-MAD relaxed 112 starts, and then 64 changes to the lowest. The starts brought the free molecule down onto the layer or into a hole in it, or took its poses from the clean face, so a lower form may lie behind a barrier. Some were set aside, as one of the slab's atoms left its site (10 starts); two spectators came within bonding distance (6 starts); a spectator rose out of contact with the slab (3 starts); it broke up (2 starts). Another learned potential relaxed the lowest again. DFT relaxed 6 of the proposed structures.", "reaction": "MoCl4(g) → MoCl4*", "its_energy_eV": {"covered": {"rev-vdW-DF2": -0.7, "r²SCAN+rVV10": -0.63, "optB88-vdW": -0.57, "RPBE": 2.2, "range": "2.90 eV, 283% of their mean size (0.13 eV without RPBE)", "signs": "differ, but only by RPBE's"}, "clean": {"rev-vdW-DF2": -2.7, "r²SCAN+rVV10": -2.71, "optB88-vdW": -2.69, "RPBE": -1.16}}, "rise_from_the_clean_face_eV": {"rev-vdW-DF2": 2.0, "r²SCAN+rVV10": 2.08, "optB88-vdW": 2.11, "RPBE": 3.36, "range": "1.36 eV, 57% of their mean size (0.11 eV without RPBE)", "signs": "agree"}, "entrance": "PET-MAD pressed the molecule through the layer onto the slab and lifted it off in several ways, and DFT relaxed only the highest point of the lowest one or two, with the height of its centre held and springs that keep its bonds from stretching far, which can raise it. A point whose layer then moved by over 0.8 Å is passed over, so the easiest way in may be lower. It lay 2.3 Å from the slab, and at 0.10 eV against the free molecule in rev-vdW-DF2. So no clear barrier over the gas was seen, but the potential may hide one further in. In rev-vdW-DF2 it takes 0.8 eV/Å to hold it there, so it's on a steep slope, and the top lies elsewhere. The layer moved by up to 0.5 Å in that relaxation, so a point further in may lie higher.", "in_rev-vdW-DF2": {"bonded": "Mo to 1 Mo and 2 Si; Cl to 1 Si (×2); Mo to a spectator's I", "bonded_on_the_clean_face": "Mo to 1 Mo and 2 Si; Cl to 1 Si (×3)", "bonds_to_the_slab_Å": {"Mo1–Si(s)": [2.45, 2.55], "Mo1–Mo(s)": [3.27], "Cl2–Si(s)": [2.15], "Cl3–Si(s)": [2.3]}, "own_bonds_Å": {"Mo1–Cl2": 2.66, "Mo1–Cl3": 2.49, "Mo1–Cl4": 2.4, "Mo1–Cl5": 2.36}, "bader_charge_e": -1.23, "bader_charges_e": {"Mo1": 1.1, "Cl2": -0.69, "Cl3": -0.59, "Cl4": -0.53, "Cl5": -0.52}, "work_function_eV": {"the_layer_alone": 5.22, "with_it": 5.45}, "moment_of_the_cell_μB": 0.83, "to_the_nearest_spectators_Å": ["Mo1–I(l) 2.86", "Cl5–I(l) 3.25", "Cl5–I(l) 3.37"], "structure_Å": "Mo1 0.00 0.00 1.34; Cl2 -0.90 -2.48 1.72; Cl3 2.34 -0.63 1.92; Cl4 -0.47 -0.20 3.68; Cl5 0.62 2.21 1.89; Mo(s) 0.34 -1.45 -1.57; Si(s) -0.56 0.95 -0.85; Si(s) 2.00 0.07 -0.24; Si(s) -1.09 -3.05 -0.35; I(l) -2.74 0.81 1.35; I(l) 3.65 3.05 1.06; I(l) -1.93 4.39 2.22"}, "doubts": ["Some of these results are doubtful; see the notes after them."], "notes_on_the_results": {"doubts": ["MoCl4*, with the layer, moves an atom of the slab by about 1.02 Å, so it doesn't simply lie on the face as that was cut.", "On PET-MAD 25 of 112 starts of MoCl4* on the clean face broke up, so it may split as it lands. Its state is only the lowest that stayed whole."]}, "run_times": ["a search for a fragment's layers with the learned potential PET-MAD (102 atoms): 2,400 s on 16 vCPUs (AMD EPYC).", "anneals by molecular dynamics, and relaxations with a learned potential, and not DFT (91 atoms): 99 s on one shared H100.", "relaxations with a learned potential, and not DFT, 2 runs (91 to 96 atoms): 2 s each on one shared H100.", "rev-vdW-DF2 relaxation of a slab in our DFT code, 11 runs (91 to 96 atoms): 82 to 598 s each on 16 vCPUs (AMD EPYC, Intel Xeon).", "rev-vdW-DF2 single point on a slab in our DFT code, with a search for lower electronic states, 7 runs (91 to 96 atoms): 71 to 709 s each on 16 vCPUs (AMD EPYC, Intel Xeon).", "a search for a fragment's poses with the learned potential PET-MAD (89 atoms): 1,670 s on 16 vCPUs (AMD EPYC).", "a search for a fragment's poses among spectators with the learned potential PET-MAD (96 atoms): 1,813 s on 16 vCPUs (Intel Xeon).", "r²SCAN+rVV10 single point on a slab in our DFT code, with a search for lower electronic states, 4 runs (91 to 96 atoms): 192 to 989 s each on 16 vCPUs (AMD EPYC, Intel Xeon).", "optB88-vdW single point on a slab in our DFT code, with a search for lower electronic states, 4 runs (91 to 96 atoms): 60 to 197 s each on 16 vCPUs (AMD EPYC, Intel Xeon).", "RPBE single point on a slab in our DFT code, with a search for lower electronic states, 4 runs (91 to 96 atoms): 61 to 227 s each on 16 vCPUs (AMD EPYC, Intel Xeon).", "rev-vdW-DF2 force constants of an adsorbate by finite differences in our DFT code (96 atoms): 1,279 s on 16 vCPUs (AMD EPYC).", "rev-vdW-DF2 relaxation with a molecule's height held in our DFT code, with the learned potential PET-MAD choosing the steps, 2 runs (96 atoms): 217 to 244 s each on 16 vCPUs (AMD EPYC)."]}